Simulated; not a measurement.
{"series": "Loss of OMe from MH3(OMe) as a radical, in the gas", "what_changes": "the central atom, M", "about": "These values are gathered from the members' own records, and the series may have further members that aren't given here. A pair of members is compared in the methods that have both. The methods disagree on it if two put it in opposite orders, each by more than any stated margin, and it's otherwise too close to tell if one is within that margin. Signs are counted likewise. A percentage is null where the mean size is within the margin. Agreement between methods doesn't show that they're right.", "quantities": [{"quantity": "the reaction's enthalpy at 298 K, in kJ/mol", "methods_and_checks": ["Single points, in Gaussian bases, on PBE0-D3(BJ) structures, with shared vibrational and spin–orbit terms. CCSD(T) is in a triple-zeta basis, with MP2's correction to quadruple zeta. A member may never have been made. The check that follows covers only the members that are marked as within it. On 36 measured main-group bond enthalpies (nearly all to H, halogens or alkyls, and none of them to Ga or In), ωB97M-V is off by a mean of 10 kJ/mol (3.1%), and passes the marks that were set beforehand."], "members": [{"member": "SiH3(OMe)", "ωB97M-V": 456.8, "PBE0-D3(BJ)": 428.9, "r²SCAN-D4": 422.6, "ωB97M(2)": 461.2, "CCSD(T)": 461.5}, {"member": "GeH3(OMe)", "ωB97M-V": 353.7, "PBE0-D3(BJ)": 340.8, "r²SCAN-D4": 334.5, "ωB97M(2)": 366.7, "CCSD(T)": 367.5}, {"member": "SnH3(OMe)", "ωB97M-V": 314.4, "PBE0-D3(BJ)": 300.2, "r²SCAN-D4": 295.6, "ωB97M(2)": 324.8, "CCSD(T)": 325.9}], "agreement": {"margin": 4.0, "all methods": {"on_each_member's_sign": {"agree": 3, "disagree": 0}, "on_each_pair's_order": {"agree": 3, "disagree": 0}}, "PBE0-D3(BJ) against ωB97M-V": {"on_each_member's_sign": {"agree": 3, "disagree": 0}, "on_each_pair's_order": {"agree": 3, "disagree": 0}, "mean_difference": -18.3, "mean_absolute_difference_as_percent_of_the_mean_size": 4.9, "mean_absolute_difference_in_changes_between_members_as_percent_of_their_mean_size": 10.5}, "r²SCAN-D4 against ωB97M-V": {"on_each_member's_sign": {"agree": 3, "disagree": 0}, "on_each_pair's_order": {"agree": 3, "disagree": 0}, "mean_difference": -24.1, "mean_absolute_difference_as_percent_of_the_mean_size": 6.4, "mean_absolute_difference_in_changes_between_members_as_percent_of_their_mean_size": 10.8}, "ωB97M(2) against ωB97M-V": {"on_each_member's_sign": {"agree": 3, "disagree": 0}, "on_each_pair's_order": {"agree": 3, "disagree": 0}, "mean_difference": 9.27, "mean_absolute_difference_as_percent_of_the_mean_size": 2.5, "mean_absolute_difference_in_changes_between_members_as_percent_of_their_mean_size": 6.0}, "CCSD(T) against ωB97M-V": {"on_each_member's_sign": {"agree": 3, "disagree": 0}, "on_each_pair's_order": {"agree": 3, "disagree": 0}, "mean_difference": 10.0, "mean_absolute_difference_as_percent_of_the_mean_size": 2.7, "mean_absolute_difference_in_changes_between_members_as_percent_of_their_mean_size": 6.4}}}, {"quantity": "the length of the bond that breaks, in Å", "methods_and_checks": ["Relaxed in PBE0-D3(BJ), in the DFT code. On 33 measured gas-phase bond lengths, PBE0-D3(BJ) is off by a mean of 0.009 Å (0.5%), and passes the marks that were set beforehand."], "members": [{"member": "SiH3(OMe)", "PBE0-D3(BJ)": 1.642}, {"member": "GeH3(OMe)", "PBE0-D3(BJ)": 1.776}, {"member": "SnH3(OMe)", "PBE0-D3(BJ)": 1.97}]}]}